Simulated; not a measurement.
{"formula": "MnPO4", "space_group": "C2/c", "property": "refractive index and optical absorption", "method": {"name": "r²SCAN+U by independent particles, moved to HSE06's gap, without excitons, local fields, phonons or spin–orbit coupling", "program": "dft", "known_error": "We have no test on magnets, and in our tests on 54 other crystals with direct gaps over 1.2 eV, it missed the refractive index measured below the gap by 3% on average."}, "notes": ["In a magnet one shift for all transitions is crude, and those within an ion's own shell, which colour many such crystals, are missing.", "The onsets share the error of HSE06's gap. In our tests on 44 magnetic insulators of 3d metals, HSE06 missed the measured gap, mostly an edge of absorption, by 0.7 eV on average, and was usually too wide.", "The remaining notes are on the crystal's structure and ground state.", "In our tests on oxides, the gap in r²SCAN with a U missed measured ones by 0.5 eV on average, and was about as often too wide as too narrow.", "r²SCAN+U can choose the wrong magnetic order, or give one to a crystal that really has none."], "caution": "The crystal's structure or ground state is in some doubt; see the notes after the results.", "structure": {"cell": {"a": 9.364, "b": 7.573, "c": 9.999, "beta": 113.73}, "sites": [["Mn", "8f", 0.2249, 0.0601, 0.4269], ["P", "8f", 0.0772, 0.2238, 0.0769], ["O", "8f", 0.1076, 0.2374, 0.4774], ["O", "8f", 0.1107, 0.1324, 0.9564], ["O", "8f", 0.1276, 0.4174, 0.0949], ["O", "8f", 0.1429, 0.1246, 0.2184]], "relaxed_in": "r²SCAN+U (U = 1.7 eV on Mn)", "starting_structure": "a calculated one from the Alexandria database"}, "values": {"refractive_index_at_long_wavelengths": 1.76, "electronic_permittivity": 3.09, "refractive_index_at_589_nm": 1.81, "refractive_index_at_589_nm_by_polarisation": {"nearly perpendicular to the ab plane": 1.68, "at 7° from a": 1.88, "along b": 1.88}, "birefringence_at_long_wavelengths": 0.174, "birefringence_at_589_nm": 0.203, "abbe_number": 16, "onset_of_direct_absorption_at_1_per_μm_eV": 3.33, "onset_above_band_gap_eV": 0.02, "onset_of_direct_absorption_at_10_per_μm_eV": 3.72, "direct_absorption_at_589_nm_per_μm": 0, "efficiency_of_an_ideal_solar_cell_0.5_μm_thick_by_direct_absorption_percent": 2.1}, "measured": ["Measured on MnPO4 (purpurite, Pnma): refractive index 1.92 (single crystal, at 589 nm, greatest principal value).", "Measured on MnPO4 (purpurite, Pnma): refractive index 1.85 (single crystal, at 589 nm, least principal value).", "Measured on MnPO4 (purpurite, Pnma): size of the birefringence 0.07 (at 589 nm)."], "ground_state": {"method": "r²SCAN+U", "program": "dft", "energy_above_hull_meV_per_atom": 64, "magnetic_order": "antiferromagnetic"}, "notes_on_the_results": {"notes": ["Every transition is moved up by 1.49 eV, which makes the least direct gap 3.31 eV, as in HSE06. That is also its band gap.", "The transition across r²SCAN+U's least direct gap, at Γ, is weak: its Kane energy 2|p|²/m is 0.08 eV, as a mean over polarisations. No transition at that point up to 3.0 eV higher has a mean Kane energy of 1 eV.", "Some polarisation reaches 1 per μm at 3.31 eV, and at 3.40 eV all of them do, a spread of 0.09 eV. The first polarisation lies at 53° from a and the last at 22° from c, 83° apart.", "Up to 10 eV, the mean ε₂, smoothed by 0.1 eV, has peaks of 1.9 at 4.1 eV, 3.0 at 6.6 eV and 1.5 at 8.1 eV.", "The remaining notes are on the crystal's structure and ground state.", "The crystal lies 64 meV per atom above another structure of this formula, one built by analogy with a form of MnAsO₄, in space group P2_1/c.", "In rougher runs, whose k-points may differ, another magnetic order lies only 1.7 meV per Mn above the one that is given, and has a gap in r²SCAN+U that is about 0.4 eV narrower."]}, "run_times": {"this_property": ["HSE06 single point with band energies (24 atoms, 30 k-points, bands at 4 k-points, spin-polarised): 2.3 min on 16 vCPUs (Intel Xeon).", "r²SCAN+U single point with independent-particle optics (24 atoms, 128 k-points, 64-point k-mesh for the optics, 179 bands, k·p interpolation between the k-points, spin-polarised): 2.6 min on 16 vCPUs (Intel Xeon).", "r²SCAN+U single point with independent-particle optics (24 atoms, 128 k-points, 1 k-point for the optics, 54 empty bands, spin-polarised): 2.8 min on 16 vCPUs (Intel Xeon).", "Together these used 2.0 vCPU-hours."]}}